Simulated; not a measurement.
{"formula": "Y2Mn2B2C", "space_group": "C2/m", "property": "surface energy and work function", "of": {"face": "(1 0 0)", "terminations": ["half a plane of Y, with C at 0.53 Å beneath it as cut", "half a plane of Y, with B at 1.04 Å beneath it as cut"]}, "method": {"name": "r²SCAN on a slab", "program": "dft", "known_error": "In our r²SCAN tests on four faces of Fe and Ni, work functions were 0.25 to 1.0 eV too low, and Fe's mean surface energy matched measurement; other magnets' are untested."}, "notes": ["The slab was started in the crystal's magnetic order, and no other was tried at the face.", "The surface stress is rough: in our test on one face of a metal, it went from 0.8 to 1.9 N/m with the mesh and the thickness.", "The moments are sizes, for each element's outermost atoms, however deep those lie. Each is within a sphere whose radius is about 0.4 of its atom's shortest bond, so a change in that bond at the face changes the value by that alone.", "The cut leaves half of one plane on each side, and a face that ends in a whole plane can have very different values.", "The cut breaks 26.2 Y–Mn (3.06 to 3.15 Å), 19.6 Y–B (2.83 to 2.96 Å), 8.7 Y–Y (3.29 to 3.63 Å), 4.4 Mn–C (1.85 Å) and 4.4 Y–C (2.49 Å) bonds per nm², for the two new faces together.", "The slab's two sides differ, so its energy and stress are their means, and any pair of numbers is in the order of the terminations.", "The slab is bare and stoichiometric. A learned potential (PET-OMat) chose its cut and starting positions, from which r²SCAN relaxed it, with its middle held. A reconstruction may have been missed, and no other thickness was tried.", "The remaining notes are on the crystal's structure and ground state.", "r²SCAN can give a metal moments that are too large, or that the real one lacks, and can choose the wrong order."], "structure": {"cell": {"a": 10.304, "b": 3.555, "c": 6.445, "beta": 124.87}, "sites": [["Y", "4i", 0.4372, 0, 0.684], ["Mn", "4i", 0.2056, 0, 0.0897], ["B", "4i", 0.1857, 0, 0.7437], ["C", "2a", 0, 0, 0]], "relaxed_in": "r²SCAN", "starting_structure": "a calculated one from the Alexandria database", "slab": {"atoms": 42, "thickness_A": 12.7, "surface_cell": {"a": 3.55, "b": 12.89, "gamma": 90.0}}}, "values": {"mean_surface_energy_J_per_m2": 2.03, "work_function_eV": [3.17, 3.35], "mean_tensile_surface_stress_averaged_over_directions_N_per_m": 0.5, "outer_atoms_move_out_from_slab_middle_A": [{"Y": -0.13}, {"Y": -0.15}], "moment_within_spheres_of_topmost_atoms_μB": [{"Mn": {"least": 1.06, "greatest": 1.87}}, {"Mn": {"least": 2.76, "greatest": 3.5}}], "their_moment_within_spheres_in_the_crystal_μB": [{"Mn": 1.62}, {"Mn": 1.62}]}, "ground_state": {"method": "r²SCAN", "program": "dft", "energy_above_hull_meV_per_atom": 67, "magnetic_order": "ferromagnetic"}, "notes_on_the_results": {"notes": ["Another cut of this face gives 1.92 J/m², as the mean of its two sides.", "Another cut of this face gives 2.03 J/m²."]}, "run_times": {"this_property": ["The learned potential PET-OMat, first guess at the structure, which DFT may not use (7 atoms): 7 s on 4 vCPUs (AMD EPYC).", "The learned potential PET-OMat, screening and relaxations of candidate slabs, 3 runs (at most 96 atoms): from 43 s (1 face) to 3.9 min (15 faces) on 16 vCPUs (AMD EPYC), summing to 5.4 min.", "r²SCAN relaxation in a fixed cell, 6 runs (spin-polarised, cell with vacuum): from 57 s (14 atoms, 121 k-points, 5 steps) to 7.0 min (42 atoms, 36 k-points, 6 steps) on 16 vCPUs, summing to 21 min.", "r²SCAN single point, 12 runs (spin-polarised): from 31 s (7 atoms, 2,304 k-points) to 11 min (42 atoms, 80 k-points, cell with vacuum) on 16 vCPUs, summing to 39 min.", "Together these used 17 vCPU-hours.", "These runs were for 6 cuts of its faces together."]}}